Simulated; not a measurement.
{"formula": "TlInAl2Cl8", "space_group": "R-3", "property": "Bader charges", "method": {"name": "r²SCAN+rVV10, with Bader's analysis of the density", "program": "our DFT code", "known_error": "In our tests on over 100 crystals, our DFT code's and VASP's mean charges of an element differed by 0.01 e in the median, and by about 0.3 e at most, in perchlorates, where our DFT code's match a calculation with all the electrons."}, "notes": ["A Bader charge is not an oxidation state: in a salt it's usually smaller, and in an alloy it also counts how the atoms share the space.", "Our own script averages the atoms' charges, and gives any maximum of the density on a bond between two like atoms of a non-metal or metalloid to those atoms.", "The values leave out spin–orbit coupling.", "The remaining notes are on the crystal's structure and ground state.", "Without spin–orbit coupling, the gap in r²SCAN+rVV10 of a halide of Tl or Pb is typically about 10% too narrow.", "With spin–orbit coupling a gap in r²SCAN+rVV10 is usually too narrow, so it needn't be nearer the real one than the gap without."], "structure": {"cell": {"a": 6.667, "c": 26.36}, "sites": [["Tl", "3a", 0, 0, 0], ["In", "3b", 0, 0, 0.5], ["Al", "6c", 0, 0, 0.2602], ["Cl", "6c", 0, 0, 0.3412], ["Cl", "18f", -0.0008, 0.4112, 0.4344]], "relaxed_in": "r²SCAN+rVV10", "starting_structure": "a calculated one from the Alexandria database"}, "values": {"mean_charges_e": {"Tl": 0.81, "In": 0.86, "Al": 2.46, "Cl": -0.82}, "mean_basin_volumes_Å3": {"Tl": 32.2, "In": 32.3, "Al": 4.5, "Cl": 33.1}}, "ground_state": {"method": "r²SCAN+rVV10", "program": "our DFT code", "energy_above_hull_meV_per_atom": 10, "magnetic_order": "none"}, "run_times": {"this_property": ["Our DFT code, r²SCAN+rVV10 single point with Bader charges (12 atoms, 196 k-points): 20 s on 16 vCPUs (Intel Xeon)."]}}